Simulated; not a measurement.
{"formula": "PtSi", "space_group": "Cmcm", "property": "optical response and colour of a metal", "method": {"name": "r²SCAN", "program": "dft", "known_error": "In our tests on 21 metals, its reflectance near 633 nm missed the measured one by 4 percentage points in the median, but by 19 to 28 in copper, TiN and AuAl₂, and in an earlier test by 38 in VN."}, "notes": ["The spectrum is that of independent particles, without local fields or spin–orbit coupling. The free electrons' damping isn't calculated, but taken as 0.1 eV. The transitions between bands are smeared by 0.1 eV, and their lifetimes, which would smooth peaks and dips, are left out.", "A reflectance is a flat surface's at normal incidence, and the colour is that of its mirror reflection in daylight. They and ε are means over polarisations. The film is free-standing and has that mean ε, and the sunlight is AM1.5G. The sphere is far smaller than the wavelength, and a value for a range is a mean over photon energy. The dip is the lowest clear local minimum from 390 to 750 nm, and its place is only rough.", "The lowest plasmon is taken as the first energy at which ε₁ rises through zero with an ε₂ under 2, or under 5 if that zero is sharp. The strongest peak of energy loss can lie far higher. Over 8 eV ε₁ often grazes zero, so the plasmon can be many eV wide, and another zero could have counted. Its energy hasn't been tested against measurement."], "structure": {"cell": {"a": 3.233, "b": 8.591, "c": 4.631}, "sites": [["Pt", "4c", 0, 0.1002, 0.25], ["Si", "4c", 0, 0.8049, 0.25]], "relaxed_in": "r²SCAN", "starting_structure": "a calculated one from the Alexandria database"}, "values": {"unscreened_plasma_energy_of_free_electrons_eV": 4.29, "least_unscreened_plasma_energy_over_polarisations_eV": 3.72, "polarisation_of_plasmon_and_onset": "along c", "lowest_plasmon_eV": 21.16, "interband_onset_eV": null, "reflectance_percent": {"450 nm": 49, "550 nm": 45, "633 nm": 44, "650 nm": 44}, "permittivity_at_633_nm": {"ε1": 1.1, "ε2": 17}, "dip_in_reflectance": {"wavelength_nm": 620, "reflectance_percent": 44}, "interband_ε2": {"0.5 eV": 17, "0.75 eV": 16, "1 eV": 17, "1.25 eV": 27, "1.5 eV": 25, "2 eV": 16, "3 eV": 16, "5 eV": 11}, "colour_CIELAB": {"L*": 73, "a*": 0, "b*": -4, "C*": 4}, "sunlight_absorbed_by_an_opaque_piece_percent": 49, "daylight_through_a_10_nm_film_percent": 33, "width_of_hyperbolic_range_eV": 0.0, "absorption_of_a_small_sphere_in_water_um2_per_um3": {"400 to 700 nm": 11, "700 to 1350 nm": 6.3}, "mean_interband_ε2_from_800_to_2500_nm": 21}, "measured": ["Measured on PtSi (Pnma): plasma energy 3.69 eV (film, IR ellipsometry)."], "ground_state": {"method": "r²SCAN", "program": "dft", "energy_above_hull_meV_per_atom": 73, "magnetic_order": "none"}, "notes_on_the_results": {"notes": ["The free electrons' plasma energy is 4.29 eV (4.1 along a, 3.7 along b and 5.0 along c). The plasmon is given for light polarised along c, where the crystal conducts best. That polarisation's ε₁ first rises through zero at 1.01 eV, but with an ε₂ of 14 that is too damped to count as a plasmon. The lowest zero that is sharp, or has little loss, is the plasmon at 21.16 eV.", "Up to 8 eV, the mean ε₂ of the transitions between bands has local peaks of 27 at 1.4 eV, 17 at 3.1 eV and 16 at 4.2 eV. For light polarised along c, the ε₂ of the transitions between bands is already over 1 at 0.3 eV, the lowest energy that is looked at, so no onset is given. A clear window, in which it stays under 1 just above the plasmon, is looked for only where the plasmon lies under 5 eV.", "At 633 nm, by axis, ε is −8.6 + 33i along a, 6.4 + 7.6i along b and 5.6 + 9.4i along c. Depending on the polarisation, it reflects 66% along a, 31% along b and 35% along c, a contrast of 35 points.", "Between 0.5 and 5 eV, a small sphere of it in water absorbs with its most prominent peak at 1.78 eV, where its cross-section for each volume is 10 μm² per μm³ and ε is 3.5 + 9.3i for the polarisation that absorbs most. By 5 eV that cross-section has risen further, to 50. The sphere's plasmon needs ε₁ near −3.5 and a small ε₂.", "From 5.41 eV to 8 eV, the highest that is looked at, ε₁ is negative for one polarisation and positive for another, and that is the widest of several such stretches. But to count as hyperbolic it has to be larger in size than ε₂ in both, and no such range is 0.05 eV wide. Within that stretch it comes nearest at 7.04 eV, where ε is 1.3 + 4.9i along a, −2.6 + 7.1i along b and −2.1 + 6.7i along c.", "The remaining notes are on the crystal's structure and ground state.", "The crystal lies 73 meV per atom above another structure of this formula, a measured one (COD 2106969) in space group Pnma."]}, "run_times": {"this_property": ["r²SCAN single point with independent-particle optics (4 atoms, 900 k-points, 30 empty bands): 17 min on 4 vCPUs (AMD EPYC)."]}}